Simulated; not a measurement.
{"formula": "Ba2CuSi2O7", "space_group": "C2/c", "property": "magnetic ordering temperature, exchange couplings and magnons", "method": {"name": "r²SCAN+U (U = 3 eV on Cu) fit to collinear orders' energies, with a classical Monte Carlo", "program": "The DFT code and UppASD 6.0.2", "known_error": "Our tests had too few crystals with such spins to give its error."}, "notes": ["The couplings are from the energies of collinear orders, with the relaxed crystal held. 16 runs were made, in cells of up to 48 atoms. The k-meshes have 16 to 30 points.", "Without a U, this fit gave KCuF₃ five times its measured temperature, so with spins on Cu its temperatures may be far too high.", "The Curie–Weiss temperature is much rougher than an ordering temperature, and can have the wrong sign where couplings compete.", "A coupling's neighbours are the number of such pairs that an atom of its first site has, on average.", "With the same couplings, quantum spins S would have mean-field and Curie–Weiss temperatures (S + 1)/S times as large as these classical ones.", "With a U the couplings and magnons may still be too strong. Classical spins order too low, which can hide that in the temperature.", "The remaining notes are on the crystal's structure and ground state.", "A real form can lie above another if it is made at high pressure or temperature. DFT can also misrank two forms, as r²SCAN puts rutile above anatase, and hcp Co above bcc.", "In our tests on ten oxides and oxychlorides of divalent Cu, the gap in r²SCAN with a U missed measured ones by 0.4 eV on average, and was from 1.0 too narrow to 0.4 too wide.", "r²SCAN+U can choose the wrong magnetic order, or give one to a crystal that really has none."], "caution": "Some of these results are doubtful; see the notes after them.", "structure": {"cell": {"a": 8.62, "b": 10.454, "c": 8.494, "beta": 109.56}, "sites": [["Ba", "8f", 0.2296, 0.0428, 0.4701], ["Cu", "4e", 0, 0.7418, 0.25], ["Si", "8f", 0.1146, 0.2699, 0.1409], ["O", "4e", 0, 0.3268, 0.25], ["O", "8f", 0.044, 0.3441, 0.9632], ["O", "8f", 0.102, 0.117, 0.1321], ["O", "8f", 0.203, 0.1761, 0.7539]], "relaxed_in": "r²SCAN+U (U = 3 eV on Cu)", "starting_structure": "a calculated one from the Materials Project"}, "values": {"neel_temperature_K": null, "mean_field_temperature_K": 15, "curie_weiss_temperature_K": -15, "model_keeps_the_order": true, "magnon_bandwidth_meV": 7.6, "fastest_magnon_speed_km_per_s": 5.6, "mean_spins_with_what_they_induce_μB": {"Cu": 1.0}, "chief_couplings": [{"pair": "Cu–Cu", "distance_Å": 4.94, "neighbours": 2, "spins": "opposed", "J_meV": -1.83}, {"pair": "Cu–Cu", "distance_Å": 6.6, "neighbours": 2, "spins": "opposed", "J_meV": -0.04}, {"pair": "Cu–Cu", "distance_Å": 6.77, "neighbours": 4, "spins": "parallel", "J_meV": 0.0}, {"pair": "Cu–Cu", "distance_Å": 6.87, "neighbours": 2, "spins": "opposed", "J_meV": -0.03}, {"pair": "Cu–Cu", "distance_Å": 6.99, "neighbours": 2, "spins": "opposed", "J_meV": 0.0}, {"pair": "Cu–Cu", "distance_Å": 8.62, "neighbours": 2, "spins": "parallel", "J_meV": -0.01}]}, "ground_state": {"method": "r²SCAN+U", "program": "dft", "energy_above_hull_meV_per_atom": 24, "magnetic_order": "antiferromagnetic"}, "notes_on_the_results": {"notes": ["They are fitted to E = −Σ J e·e over pairs of unit vectors, so a positive J favours parallel spins. There are 7 couplings, out to 8.6 Å, which take in those of longer bonds. Of the couplings, 1 is too small to tell from none, and taken as none. The fit misses the energies by 0.00 meV per spin, where those energies span 3.8 meV per spin.", "All of one atom's couplings add up to: Cu +3.77 meV. In such a sum each counts as positive where it favours this order. In the model, parallel spins lie 3.8 meV per spin above this order, with the structure held.", "This order isn't quite stable in the model, but cooling it in UppASD finds nothing that is lower by a thousandth of its energy.", "In a classical Monte Carlo (UppASD) it orders at 3.0 K, against 15 K in mean field. In one direction the order has next to no stiffness, so the Monte Carlo's figure depends much on the shape of the sample that was simulated, and isn't given as a value.", "The magnons are from linear spin-wave theory without anisotropy. The long waves' speed in the slowest direction couldn't be settled.", "The remaining notes are on the crystal's structure and ground state.", "Another structure of this formula, a measured one (COD 9014399) in space group P-42_1m, lies 9 meV per atom below the crystal."]}, "run_times": {"this_property": ["r²SCAN+U single point, 16 runs (spin-polarised): from 10 s (24 atoms, 30 k-points) to 38 s (48 atoms, 18 k-points) on 16 vCPUs, summing to 6.0 min.", "UppASD, classical Heisenberg Monte Carlo temperature scan with the model's ground state and spin waves (2 spins and 14 couplings per cell, supercells of some thousands of spins): 2.5 min on 16 vCPUs (Intel Xeon).", "Together these used 2.3 vCPU-hours."]}}